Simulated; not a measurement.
{"formula": "CuAlGeS4", "space_group": "I-4", "property": "phonon spectrum", "method": {"name": "harmonic phonons by finite displacements in r²SCAN", "program": "The DFT code for the forces and phonopy 4.13 for the dynamical matrices, with our own scripts for the force constants, their interpolation and the sums", "known_error": "In our tests of r²SCAN on insulators without moments, the highest optical frequency at Γ, without any longitudinal shift, was typically 1.3% from the measured one (91 crystals) and the entropy at 298 K 1.2% (62), with nine in ten within about 6 and 4%, but one soft polar mode was 30% too low. Those tests had phonopy's usual interpolation, and not this one, which hasn't been tested against measurement. It's least sure for the softest sound waves, which it can make too stiff or too soft, and so for the displacements, above all in layers, chains or molecules."}, "notes": ["The force constants are from frozen waves at 4 distinct wavevectors, on a superlattice that is at least 10 Å across.", "The LO–TO splitting is from Born charges and ε∞ found by perturbation theory with r²SCAN.", "The optical frequencies at Γ are without the shift of the longitudinal modes.", "The sums over the modes are given whether or not the crystal survives to each temperature, and leave out anharmonicity and thermal expansion.", "An instability between the calculated wavevectors could be missed, as could a weak one to a uniform strain.", "The Debye temperature is that of a Debye spectrum with the same mean frequency, and can lie far from the usual one, which rests on the sound waves.", "Wavevectors q are in the reciprocal axes of the conventional cell.", "The remaining notes are on the crystal's structure and ground state.", "r²SCAN puts Cu's and Ag's filled d levels too high, so such a compound's gap is typically 0.6 to 1.1 eV too narrow, and can close."], "values": {"has_imaginary_modes": false, "highest_frequency_cm-1": 468, "optical_frequencies_at_gamma_cm-1": [97, 97, 120, 168, 168, 194, 226, 229, 229, 267, 316, 369, 369, 384, 384, 429, 429, 436], "highest_longitudinal_frequency_at_gamma_cm-1": 468, "frequencies_at_zone_boundary_cm-1": {"q = (1/2, 0, 1/2)": [64, 83, 92, 94, 109, 130, 158, 160, 186, 221, 230, 233, 259, 313, 351, 376, 390, 398, 424, 446, 458], "q = (1/2, 1/2, 0)": [73, 76, 81, 94, 108, 111, 148, 159, 196, 217, 221, 233, 270, 339, 345, 382, 384, 398, 433, 435, 449], "q = (0, 0, 1)": [78, 78, 98, 108, 108, 141, 141, 156, 167, 210, 228, 228, 250, 333, 347, 387, 387, 406, 442, 442, 456]}, "dispersion_cm-1": {"(ζ, 0, 0)": {"ζ = 0": [0, 0, 0, 97, 98, 120, 168, 169, 194, 226, 229, 232, 267, 316, 369, 369, 384, 394, 429, 436, 465], "ζ = 1/4*": [49, 52, 64, 94, 102, 117, 160, 168, 194, 222, 228, 235, 265, 313, 362, 371, 387, 396, 427, 439, 464], "ζ = 1/2*": [78, 81, 84, 94, 108, 124, 152, 168, 187, 221, 226, 235, 260, 314, 350, 377, 390, 397, 426, 445, 458], "ζ = 3/4*": [81, 82, 92, 102, 109, 134, 146, 166, 172, 215, 229, 231, 252, 331, 342, 384, 389, 401, 436, 447, 451], "ζ = 1": [78, 78, 98, 108, 108, 141, 141, 156, 167, 210, 228, 228, 250, 333, 347, 387, 387, 406, 442, 442, 456]}, "(ζ, ζ, 0)": {"ζ = 0": [0, 0, 0, 97, 98, 120, 168, 169, 194, 226, 229, 232, 267, 316, 369, 369, 384, 394, 429, 436, 465], "ζ = 1/8*": [30, 40, 52, 97, 98, 119, 165, 166, 195, 223, 229, 233, 267, 315, 366, 370, 386, 396, 431, 433, 465], "ζ = 1/4*": [54, 72, 84, 96, 100, 114, 157, 162, 195, 222, 228, 232, 266, 317, 360, 373, 387, 397, 428, 435, 461], "ζ = 3/8*": [67, 82, 85, 95, 105, 111, 150, 159, 195, 220, 222, 233, 268, 328, 353, 378, 386, 397, 430, 437, 453], "ζ = 1/2": [73, 76, 81, 94, 108, 111, 148, 159, 196, 217, 221, 233, 270, 339, 345, 382, 384, 398, 433, 435, 449]}, "(0, 0, ζ)": {"ζ = 0": [0, 0, 0, 97, 97, 121, 168, 168, 206, 226, 229, 229, 269, 316, 369, 383, 384, 384, 429, 429, 468], "ζ = 1/4*": [29, 29, 42, 97, 97, 121, 165, 165, 201, 226, 229, 229, 265, 319, 363, 385, 385, 388, 431, 431, 466], "ζ = 1/2*": [55, 55, 78, 99, 99, 122, 158, 158, 192, 223, 228, 228, 257, 326, 355, 386, 386, 397, 435, 435, 462], "ζ = 3/4*": [73, 73, 96, 103, 103, 137, 148, 148, 180, 215, 228, 228, 252, 331, 349, 386, 386, 403, 440, 440, 458], "ζ = 1": [78, 78, 98, 108, 108, 141, 141, 156, 167, 210, 228, 228, 250, 333, 347, 387, 387, 406, 442, 442, 456]}}, "density_of_states": {"bin_width_cm-1": 25, "percent_of_modes": [0, 1, 5, 13, 8, 3, 9, 5, 6, 9, 5, 0, 3, 4, 3, 13, 1, 10, 4]}, "mean_frequency_cm-1": 246, "mean_frequency_by_element_cm-1": {"Cu": 117, "Al": 326, "Ge": 207, "S": 267}, "debye_temperature_of_the_mean_frequency_K": 471, "widest_gap_cm-1": 38, "branch_groups": [{"branches": 12, "range_cm-1": [0, 236], "kinetic_energy_percent": {"S": 50, "Cu": 24, "Ge": 17}}, {"branches": 1, "range_cm-1": [250, 274], "kinetic_energy_percent": {"S": 72, "Al": 15}}, {"branches": 5, "range_cm-1": [312, 406], "kinetic_energy_percent": {"S": 81, "Ge": 17}}, {"branches": 3, "range_cm-1": [424, 468], "kinetic_energy_percent": {"Al": 56, "S": 42}}], "zero_point_energy_meV_per_atom": 45.7, "vibrational_free_energy_meV_per_atom": {"50 K": 45, "100 K": 43, "200 K": 29, "298 K": 5, "600 K": -106, "1000 K": -312}, "vibrational_entropy_J_per_K_mol_atoms": {"50 K": 2.5, "100 K": 8.1, "200 K": 18.7, "298 K": 26.8, "600 K": 43.0, "1000 K": 55.4}, "isochoric_heat_capacity_J_per_K_mol_atoms": {"50 K": 5.1, "100 K": 11.5, "200 K": 18.8, "298 K": 21.7, "600 K": 24.1, "1000 K": 24.6}, "isochoric_specific_heat_at_298_K_J_per_g_K": 0.522, "mean_on_site_force_constant_N_per_m": {"Cu": 65, "Al": 200, "Ge": 254, "S": 161}, "rms_displacement_along_one_axis_at_298_K_Å": {"Cu": 0.119, "Al": 0.091, "Ge": 0.088, "S": 0.095}, "rms_displacement_along_one_axis_at_0_K_Å": {"Cu": 0.052, "Al": 0.052, "Ge": 0.041, "S": 0.051}, "rms_displacement_by_axis_at_298_K_Å": {"Cu": {"c": 0.115, "perpendicular to c": 0.12}, "Al": {"c": 0.092, "perpendicular to c": 0.091}, "Ge": {"c": 0.081, "perpendicular to c": 0.092}, "S": {"c": 0.098, "perpendicular to c": 0.094}}}, "structure": {"cell": {"a": 5.338, "c": 10.031}, "sites": [["Cu", "2a", 0, 0, 0], ["Al", "2b", 0, 0, 0.5], ["Ge", "2c", 0, 0.5, 0.25], ["S", "8g", 0.2452, 0.2498, 0.3719]], "relaxed_in": "r²SCAN", "starting_structure": "a calculated one, made by putting other elements into a structure from the Materials Project or the Crystallography Open Database and relaxing it with the learned potential PET-OMat"}, "ground_state": {"method": "r²SCAN", "program": "dft", "energy_above_hull_meV_per_atom": 0, "magnetic_order": "none"}, "notes_on_the_results": {"notes": ["For the interpolation, each force constant, apart from the dipoles' part, which is summed by Ewald's method, is shared among its pair's periodic images, with weights that fall as the seventh power of their distance, and the shares are then adjusted to meet Born and Huang's conditions of rotational invariance and zero stress. That leaves the modes at the superlattice's own wavevectors as they were calculated.", "The zone's boundary is listed only where a wave doubles the cell. The softest mode there has 34% of its kinetic energy on S, 33% on Cu and 27% on Ge. Cu moves furthest.", "The dispersion's lines are in the reciprocal axes of the conventional cell, and run from Γ up to the wave that doubles the primitive cell. A point with * is interpolated, which is least sure for the lowest branches, and can make a real mode imaginary, or an imaginary one real. At ζ = 0 the longitudinal modes have their shift for that direction."]}, "run_times": {"this_property": ["r²SCAN single point, 13 runs (7 atoms, 6×6×6 k-mesh): 13 to 24 s each on 4 vCPUs (AMD EPYC), summing to 4.6 min.", "r²SCAN single point, 38 runs (14 atoms, 108 k-points): 9 to 14 s each on 16 vCPUs (AMD EPYC), summing to 7.3 min.", "r²SCAN DFPT permittivity and Born charges with their ground state (7 atoms, 5×5×5 k-mesh, further k-points of its own for the field's response): 15 s on 16 vCPUs (AMD EPYC).", "phonopy, phonon spectrum and thermal properties from given force constants (7 atoms): 4 s on 4 vCPUs (AMD EPYC).", "phonopy, phonon spectrum and thermal properties from given force constants (7 atoms): 14 s on 1 vCPU (Intel Xeon).", "phonopy, phonon density of states from given force constants (7 atoms): 6 s on 1 vCPU (Intel Xeon).", "phonopy, phonon dispersion from given force constants (7 atoms): 1 s on 1 vCPU (Intel Xeon).", "Together these used 2.3 vCPU-hours."]}}